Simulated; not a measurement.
{"material": "amorphous Ta₉₃Si₇ oxide", "family": "amorphous high-κ oxides", "design": {"base": "Ta", "second": "Si", "second_percent": 7, "third": null, "third_percent": 0, "fourth": null, "fourth_percent": 0, "nitrogen": 0}, "nominal_atomic_percent": {"O": 71.14, "Si": 2.02, "Ta": 26.84}, "method": "One cell of this glass, which learned potentials quenched from the melt and DFT then relaxed. One cell's values scatter about the glass's. Springs kept the hot anions from pairing. So fast a quench leaves more disorder than a real glass has, and the composition may really crystallise or unmix. VASP then calculated the cells in r²SCAN+rVV10 at one k-point, without spin. A cell counts as relaxed if no force is over 0.15 eV/Å. A learned potential proposes how the ions follow a strain or a field, and directions in which it slides are pinned. That can leave one cell's modulus a fifth too high. The moduli are Voigt's averages, an upper bound. Neighbours are counted within 1.32 times the cation's usual distance to its three nearest anions, and their means are over the cations. The mean bond length averages each kind of bond's median. The formation energy is from the elements' crystals and molecules, whose runs had their own cutoff and k-meshes, with no correction. The electrons' responses are plain r²SCAN's. The spectrum is of independent electrons on a finer mesh, with the empty bands raised by HSE06's shift. Tauc's line is fitted where α is 30,000 to 200,000 per cm, and no gap is given where it ends well below the cells' lowest transitions. The index is at 633 nm, from ε∞ in a finite field, with that spectrum's dispersion.", "check_against_measurements": {"summary": "Against measurements on dense films and bulk glasses of oxides and oxynitrides, this method's mean error, and its root-mean-square error in a change, were: density 1% low and 5% (45 cases); Young's modulus 18% low and 21% (29 cases); index 1% high and 3% (34 cases); dielectric constant κ 3% low and 37% (76 cases); Tauc gap 13% low and 23% (31 cases, and 1 with no value). Over amorphous materials of all sorts, they were 1% high and 2% for 50 bond lengths, and 1% high and 13% for 53 coordination numbers. No formation energy or thermal conductivity was compared.", "properties": {"density": {"bar": "met", "least_change_taken_as_resolved": "12%"}, "Young's modulus": {"bar": "missed, with an error in a change of 21% (23% among films), against a bar of 11% and 64% for predicting no change", "least_change_taken_as_resolved": "26%"}, "refractive index": {"bar": "missed, with an error in a change of 4.1% among films, against a bar of 3.5% and 19% for predicting no change", "least_change_taken_as_resolved": "7%"}, "dielectric constant κ": {"bar": "missed, with an error in a change of 37% (45% among films), against a bar of 15% and 90% for predicting no change", "least_change_taken_as_resolved": "57%"}, "Tauc gap": {"bar": "missed, with an error in a change of 23%, against a bar of 9% and 39% for predicting no change", "least_change_taken_as_resolved": "26%"}, "mean bond length": {"bar": "missed, with an error in a change of 2.7% among films, against a bar of 2% and 22% for predicting no change", "least_change_taken_as_resolved": "4%"}, "mean coordination number": {"bar": "missed, with an error in a change of 13% (15% among films), against a bar of 10% and 69% for predicting no change", "least_change_taken_as_resolved": "17%"}}}, "atoms_in_the_cell": {"O": 69, "Si": 2, "Ta": 26}, "density_g_per_cm3": 6.906, "youngs_modulus_gpa": 81.528, "mean_coordination": 5.393, "mean_bond_length_angstrom": 1.932, "formation_energy_ev_per_atom": -3.026, "bulk_modulus_gpa": 55.257, "shear_modulus_gpa": 32.505, "failures": [], "structure_from_the_learned_potential": {"cubic_cell_side_angstrom": 11.23, "positions_angstrom": {"O": [[6.043, 9.555, 1.537], [2.027, 4.395, 4.752], [2.113, 1.183, 1.032], [3.537, 6.937, 6.893], [0.768, 8.406, 2.992], [6.659, 10.987, 9.02], [9.699, 2.534, 1.326], [8.222, 4.841, 2.449], [4.702, 4.443, 2.883], [4.469, 2.237, 11.035], [2.17, 2.826, 9.903], [7.948, 3.399, 6.675], [3.254, 8.233, 10.181], [0.03, 9.238, 9.915], [8.186, 4.933, 8.816], [6.635, 0.623, 0.202], [0.805, 3.123, 2.705], [7.21, 0.337, 5.456], [6.297, 6.652, 3.117], [4.058, 3.675, 6.384], [4.118, 10.706, 11.044], [6.068, 1.977, 7.669], [8.95, 2.504, 3.839], [9.749, 6.505, 10.604], [9.732, 1.154, 6.017], [5.769, 5.403, 7.59], [11.028, 1.64, 8.58], [3.3, 2.274, 3.238], [9.167, 10.43, 8.536], [1.816, 4.667, 7.477], [9.804, 7.816, 1.823], [2.44, 9.019, 5.516], [7.025, 2.838, 9.793], [3.294, 5.546, 9.474], [0.072, 3.141, 6.605], [1.748, 6.081, 2.845], [4.543, 0.624, 5.922], [0.98, 6.744, 5.449], [8.309, 9.108, 10.739], [0.321, 10.729, 7.294], [3.8, 7.449, 3.849], [10.212, 5.631, 6.856], [2.146, 1.804, 7.267], [10.523, 4.662, 4.333], [5.671, 0.693, 2.655], [10.838, 4.358, 9.279], [8.674, 7.639, 8.429], [1.161, 0.916, 4.752], [7.068, 9.316, 6.951], [7.12, 6.536, 0.71], [4.423, 7.721, 1.253], [2.705, 4.317, 0.962], [6.305, 2.68, 4.654], [10.109, 0.299, 10.892], [5.717, 9.411, 4.309], [8.186, 11.108, 2.096], [5.333, 4.864, 0.216], [4.119, 0.94, 8.895], [2.798, 10.513, 2.996], [6.541, 3.125, 1.858], [1.544, 0.045, 9.753], [6.018, 8.523, 9.732], [4.591, 3.58, 8.807], [10.754, 5.223, 1.627], [1.208, 7.258, 0.218], [4.501, 9.43, 7.023], [0.395, 6.733, 8.745], [2.087, 8.797, 8.04], [0.0, 0.223, 2.391]], "Si": [[6.613, 11.106, 1.619], [3.175, 8.553, 6.906]], "Ta": [[0.446, 4.899, 5.803], [0.323, 6.908, 1.751], [3.802, 4.107, 10.684], [2.885, 0.933, 10.597], [3.842, 5.195, 7.634], [9.725, 6.04, 8.625], [9.763, 0.699, 1.401], [7.656, 9.278, 8.774], [5.32, 2.513, 3.147], [8.119, 1.99, 5.426], [4.718, 8.909, 10.99], [6.346, 5.07, 1.842], [9.818, 3.917, 2.71], [0.374, 1.142, 6.406], [5.935, 1.303, 9.765], [1.951, 7.736, 4.24], [0.855, 3.287, 8.553], [10.867, 10.973, 9.114], [1.358, 8.004, 9.6], [5.251, 8.123, 2.917], [5.833, 10.314, 5.919], [2.343, 4.084, 2.904], [8.646, 7.532, 0.379], [4.103, 1.941, 7.169], [1.871, 0.759, 2.921], [6.788, 3.864, 8.14]]}}, "structure_relaxed_by_dft": {"cubic_cell_side_angstrom": 11.214, "positions_angstrom": {"O": [[6.053, 9.525, 1.526], [2.021, 4.387, 4.75], [2.143, 1.16, 1.04], [3.526, 6.942, 6.862], [0.764, 8.413, 2.967], [6.637, 10.964, 8.987], [9.693, 2.536, 1.301], [8.207, 4.829, 2.452], [4.67, 4.43, 2.882], [4.474, 2.245, 11.025], [2.177, 2.811, 9.897], [7.971, 3.41, 6.662], [3.259, 8.241, 10.158], [0.002, 9.206, 9.899], [8.164, 4.947, 8.814], [6.648, 0.618, 0.204], [0.797, 3.124, 2.695], [7.203, 0.328, 5.465], [6.279, 6.611, 3.146], [4.043, 3.681, 6.352], [4.146, 10.698, 11.019], [6.072, 1.988, 7.633], [8.937, 2.463, 3.809], [9.726, 6.503, 10.608], [9.723, 1.158, 6.006], [5.771, 5.41, 7.558], [11.02, 1.63, 8.568], [3.279, 2.262, 3.229], [9.144, 10.436, 8.509], [1.811, 4.668, 7.464], [9.775, 7.831, 1.829], [2.431, 9.029, 5.51], [7.025, 2.837, 9.772], [3.288, 5.548, 9.449], [0.069, 3.141, 6.614], [1.724, 6.074, 2.848], [4.531, 0.626, 5.901], [0.97, 6.744, 5.437], [8.302, 9.132, 10.719], [0.33, 10.702, 7.289], [3.785, 7.437, 3.843], [10.186, 5.633, 6.851], [2.142, 1.818, 7.27], [10.499, 4.627, 4.338], [5.656, 0.681, 2.652], [10.813, 4.344, 9.275], [8.686, 7.64, 8.424], [1.181, 0.934, 4.754], [7.061, 9.271, 6.924], [7.098, 6.543, 0.73], [4.422, 7.692, 1.248], [2.696, 4.325, 0.96], [6.296, 2.673, 4.653], [10.104, 0.29, 10.886], [5.708, 9.394, 4.297], [8.18, 11.08, 2.118], [5.316, 4.865, 0.209], [4.127, 0.956, 8.878], [2.786, 10.455, 3.01], [6.512, 3.116, 1.846], [1.546, 0.013, 9.755], [6.03, 8.468, 9.714], [4.582, 3.581, 8.771], [10.727, 5.221, 1.626], [1.228, 7.244, 0.215], [4.489, 9.438, 7.043], [0.408, 6.706, 8.742], [2.069, 8.792, 8.029], [0.008, 0.219, 2.404]], "Si": [[6.615, 11.079, 1.622], [3.165, 8.56, 6.897]], "Ta": [[0.439, 4.908, 5.806], [0.306, 6.912, 1.739], [3.784, 4.105, 10.667], [2.891, 0.927, 10.575], [3.845, 5.199, 7.605], [9.718, 6.036, 8.629], [9.749, 0.696, 1.41], [7.644, 9.269, 8.756], [5.301, 2.499, 3.142], [8.102, 1.989, 5.414], [4.736, 8.886, 10.975], [6.335, 5.07, 1.842], [9.81, 3.9, 2.698], [0.373, 1.139, 6.409], [5.936, 1.307, 9.761], [1.94, 7.75, 4.225], [0.86, 3.283, 8.544], [10.847, 10.949, 9.113], [1.361, 7.992, 9.594], [5.248, 8.097, 2.916], [5.826, 10.288, 5.914], [2.342, 4.087, 2.909], [8.621, 7.551, 0.386], [4.096, 1.947, 7.15], [1.868, 0.736, 2.926], [6.786, 3.867, 8.112]]}}, "run_times": ["melt and quench on the learned potential PET-MAD-S 1.6 (with VASP's single points, to correct its pressure), 6 runs (97 atoms): 3,258 to 5,723 s each on 4 vCPUs (AMD EPYC, Intel Xeon).", "r²SCAN+rVV10 relaxation in VASP, 6 runs (97 atoms): 533 to 844 s each on 16 vCPUs (AMD EPYC).", "r²SCAN response to a field in VASP, 4 runs (97 atoms): 1,074 to 2,638 s each on 16 vCPUs (AMD EPYC, Intel Xeon).", "r²SCAN+rVV10 force constants in VASP, 4 runs (97 atoms): 591 to 1,080 s each on 16 vCPUs (AMD EPYC).", "r²SCAN+rVV10 elastic constants in VASP, 6 runs (97 atoms): 896 to 3,107 s each on 16 vCPUs (AMD EPYC, Intel Xeon).", "HSE06 levels in VASP, 4 runs (97 atoms): 245 to 403 s each on 16 vCPUs (AMD EPYC).", "r²SCAN optical spectrum in VASP, 4 runs (97 atoms): 467 to 883 s each on 16 vCPUs (AMD EPYC, Intel Xeon)."]}